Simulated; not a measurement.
{"formula": "CaPdO3", "space_group": "P2_1/m", "property": "electric field gradients and quadrupole couplings", "method": {"name": "r²SCAN", "program": "dft", "known_error": "In our tests on 74 crystals, 83 quadrupole couplings of various elements lay typically 10% from the measured ones, and within 25% four times in five, though small ones can be far off."}, "notes": ["The gradients are for atoms at rest. Vzz is the tensor's principal value of largest size. A coupling is the size of eQVzz/h, for the isotope's tabulated quadrupole moment Q (Stone, IAEA, INDC(NDS)-0833, 2021). A site's number counts its element's sites in the structure's order."], "caution": "Some of these results are doubtful; see the notes after them.", "values": {"sites": {"Ca1": {"Vzz_1e21_V_per_m2": -2.37, "asymmetry": 0.5, "isotope": "43Ca", "quadrupole_coupling_size_MHz": 2.34, "highest_NQR_line_MHz": 0.488}, "Ca2": {"Vzz_1e21_V_per_m2": 1.46, "asymmetry": 0.92, "isotope": "43Ca", "quadrupole_coupling_size_MHz": 1.44, "highest_NQR_line_MHz": 0.28}, "Ca3": {"Vzz_1e21_V_per_m2": -3.35, "asymmetry": 0.39, "isotope": "43Ca", "quadrupole_coupling_size_MHz": 3.31, "highest_NQR_line_MHz": 0.697}, "Pd1": {"Vzz_1e21_V_per_m2": null}, "Pd2": {"Vzz_1e21_V_per_m2": null}, "Pd3": {"Vzz_1e21_V_per_m2": null}, "O1": {"Vzz_1e21_V_per_m2": -15.6, "asymmetry": 0.9, "Vzz_axis": "along b", "isotope": "17O", "quadrupole_coupling_size_MHz": 9.65, "highest_NQR_line_MHz": 2.6}, "O2": {"Vzz_1e21_V_per_m2": -15.9, "asymmetry": 0.48, "Vzz_axis": "at 87° to its shortest bond (to Pd)", "isotope": "17O", "quadrupole_coupling_size_MHz": 9.86, "highest_NQR_line_MHz": 2.84}, "O3": {"Vzz_1e21_V_per_m2": -13.3, "asymmetry": 0.43, "Vzz_axis": "at 89° to its shortest bond (to Pd)", "isotope": "17O", "quadrupole_coupling_size_MHz": 8.23, "highest_NQR_line_MHz": 2.39}, "O4": {"Vzz_1e21_V_per_m2": -13.5, "asymmetry": 0.45, "Vzz_axis": "at 88° to its shortest bond (to Pd)", "isotope": "17O", "quadrupole_coupling_size_MHz": 8.37, "highest_NQR_line_MHz": 2.42}, "O5": {"Vzz_1e21_V_per_m2": 14.5, "asymmetry": 0.19, "Vzz_axis": "along a (towards a neighbouring Pd)", "isotope": "17O", "quadrupole_coupling_size_MHz": 8.99, "highest_NQR_line_MHz": 2.68}, "O6": {"Vzz_1e21_V_per_m2": -14.2, "asymmetry": 0.35, "Vzz_axis": "along a", "isotope": "17O", "quadrupole_coupling_size_MHz": 8.77, "highest_NQR_line_MHz": 2.57}, "O7": {"Vzz_1e21_V_per_m2": -16.1, "asymmetry": 0.02, "Vzz_axis": "along a", "isotope": "17O", "quadrupole_coupling_size_MHz": 9.94, "highest_NQR_line_MHz": 2.98}, "O8": {"Vzz_1e21_V_per_m2": 15.1, "asymmetry": 0.15, "Vzz_axis": "towards a neighbouring Pd", "isotope": "17O", "quadrupole_coupling_size_MHz": 9.34, "highest_NQR_line_MHz": 2.79}, "O9": {"Vzz_1e21_V_per_m2": -4.8, "asymmetry": 0.09, "Vzz_axis": "along a", "isotope": "17O", "quadrupole_coupling_size_MHz": 2.97, "highest_NQR_line_MHz": 0.89}}}, "structure": {"cell": {"a": 8.906, "b": 3.127, "c": 12.464, "beta": 102.61}, "sites": [["Ca", "2e", 0.0083, 0.25, 0.3498], ["Ca", "2e", 0.3337, 0.25, 0.0573], ["Ca", "2e", 0.3921, 0.25, 0.3387], ["Pd", "2e", 0.0045, 0.25, 0.8948], ["Pd", "2e", 0.3569, 0.25, 0.8062], ["Pd", "2e", 0.7325, 0.25, 0.4583], ["O", "2e", 0.1235, 0.25, 0.78], ["O", "2e", 0.1183, 0.25, 0.1776], ["O", "2e", 0.1235, 0.25, 0.5453], ["O", "2e", 0.4107, 0.25, 0.5408], ["O", "2e", 0.5835, 0.25, 0.8089], ["O", "2e", 0.6066, 0.25, 0.0849], ["O", "2e", 0.6551, 0.25, 0.2947], ["O", "2e", 0.7871, 0.25, 0.6208], ["O", "2e", 0.8795, 0.25, 0.0148]], "relaxed_in": "r²SCAN", "starting_structure": "a guess, made by putting other elements into another crystal's structure, and relaxing or resizing it with learned potentials"}, "ground_state": {"method": "r²SCAN", "program": "dft", "energy_above_hull_meV_per_atom": 0, "magnetic_order": "none"}, "notes_on_the_results": {"notes": ["In 10²¹ V/m², Vzz comes out as −8.76 (asymmetry 0.29) at Pd1, −8.5 (asymmetry 0.57) at Pd2 and −4.25 (asymmetry 0.15) at Pd3. That isn't given as a value, since it's what is left of large parts that cancel, on which our codes have disagreed.", "By Löwdin's projections, O1's p orbital along the axis of Vzz holds 1.88 electrons, and the two across it 1.51 each on average; O2's p orbital along the axis of Vzz holds 1.86 electrons, and the two across it 1.48 each on average; O7's p orbital along the axis of Vzz holds 1.87 electrons, and the two across it 1.50 each on average. These counts move charge from anions to cations, so they compare only between sites with like neighbours, and to about 0.03 electron. In our tests such counts followed large changes of a gradient, but not always those of about 10%.", "Where the asymmetry is near 1, Vzz's sign and axis say little.", "The remaining notes are on the crystal's structure and ground state.", "An estimate puts this formula's other structure higher. It rests on a stored DFT result in the DFT code's r²SCAN+rVV10, shifted by a fit to the scale of the DFT code's r²SCAN. Only the shift depends on a structure that a learned potential relaxed.", "In our tests on compounds of Rh, Ir, Pd, Pt or Au with oxygen or a halogen, so narrow a gap in r²SCAN was typically 45 to 65% narrower than HSE06's, which may itself be too wide."]}, "run_times": {"this_property": ["r²SCAN single point with electric field gradients (30 atoms, 120 k-points): 16 s on 16 vCPUs (AMD EPYC).", "r²SCAN single point (30 atoms, 120 k-points): 22 s on 16 vCPUs (AMD EPYC).", "Together these used 10 vCPU-minutes."]}}